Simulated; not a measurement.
{"formula": "CuNbF6", "space_group": "R-3", "property": "refractive index and optical absorption", "method": {"name": "r²SCAN by independent particles, moved to HSE06's gap, without excitons, local fields, phonons or spin–orbit coupling", "program": "dft", "known_error": "In our tests on 54 crystals with direct gaps over 1.2 eV, it missed the refractive index measured below the gap by 3% on average, while Abbe numbers were about a quarter too high, and absorption near the edge was often only half the measured."}, "notes": ["The onsets share the error of HSE06's gap. In our tests on nine compounds of Cu with an early transition metal, HSE06 was usually too wide, by 0.3 eV on average, and in two such oxides of Ag it was within 0.25.", "Coordinates of k are in the reciprocal axes of the conventional cell.", "The remaining notes are on the crystal's structure and ground state.", "r²SCAN puts Cu's and Ag's filled d levels too high, so such a compound's gap is typically 1 to 2 eV too narrow, and can close."], "caution": "Some of these results are doubtful; see the notes after them.", "values": {"refractive_index_at_long_wavelengths": 2.15, "electronic_permittivity": 4.62, "refractive_index_at_589_nm": 3.92, "refractive_index_at_589_nm_by_polarisation": {"across c": 3.32, "along c": 4.93}, "birefringence_at_long_wavelengths": 0.119, "birefringence_at_589_nm": 1.609, "abbe_number": null, "onset_of_direct_absorption_at_1_per_μm_eV": 1.96, "onset_above_band_gap_eV": 0.02, "onset_of_direct_absorption_at_10_per_μm_eV": 1.98, "direct_absorption_at_589_nm_per_μm": 57, "efficiency_of_an_ideal_solar_cell_0.5_μm_thick_by_direct_absorption_percent": 21.7}, "structure": {"cell": {"a": 5.155, "c": 14.287}, "sites": [["Cu", "3a", 0, 0, 0], ["Nb", "3b", 0, 0, 0.5], ["F", "18f", 0.0191, 0.3756, 0.245]], "relaxed_in": "r²SCAN", "starting_structure": "a calculated one, made by putting other elements into a structure from the Materials Project or the Crystallography Open Database and relaxing it with the learned potential PET-OMat"}, "ground_state": {"method": "r²SCAN", "program": "dft", "energy_above_hull_meV_per_atom": 24, "magnetic_order": "none"}, "notes_on_the_results": {"notes": ["Every transition is moved up by 1.02 eV, which makes the least direct gap 1.96 eV, as in HSE06. That is also its band gap, to within 0.02 eV.", "The transition across r²SCAN's least direct gap, at the zone-boundary point k = (0.5, 0, 0.5), is weak: its Kane energy 2|p|²/m is 0.20 eV, as a mean over polarisations (0.22 across c and 0.14 along c). That is summed over the 2 transitions within about 0.03 eV of the lowest. No transition at that point up to 3.0 eV higher has a mean Kane energy of 1 eV. But absorption is strong just above that gap, so the transition across the least direct gap doesn't describe the edge.", "Up to 9 eV, the mean ε₂, smoothed by 0.1 eV, has 5 peaks, of which the lowest in energy and the most prominent are 16 at 2.1 eV, 5.8 at 2.8 eV, 1.3 at 6.3 eV and 6.3 at 8.0 eV.", "Light of 589 nm lies above the direct gap, so the index there is the real part of a complex one, which we haven't tested and which can change fast with the wavelength. The mean index doesn't rise from 656 nm to 486, where it is 3.48 and 1.02, so it has no Abbe number.", "Sunlight (AM1.5G) offers 15.8 mA/cm² above the band gap of 1.95 eV, of which a film 500 nm thick on a mirror, with no reflection at its front, absorbs 14.3. With only the radiative loss of a perfect absorber with that gap, a film's efficiency would be 21.7%. That is as uncertain as the absorption near the edge.", "The shift exceeds the gap that it corrects, so the strength of the absorption near the edge is uncertain."]}, "run_times": {"this_property": ["HSE06 single point with band energies (8 atoms, 196 k-points, bands at 4 k-points): 20 s on 16 vCPUs (AMD EPYC).", "r²SCAN single point with independent-particle optics (8 atoms, 7×7×7 k-mesh, 67 bands, k·p interpolation between the k-points): 31 s on 4 vCPUs (AMD EPYC).", "r²SCAN single point with independent-particle optics (8 atoms, 7×7×7 k-mesh, 1 k-point for the optics, 16 empty bands): 12 s on 4 vCPUs (AMD EPYC).", "Together these used 8.2 vCPU-minutes."]}}